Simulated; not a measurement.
{"formula": "Ba2GeS4", "space_group": "P2_1/m", "property": "effective masses", "method": {"name": "r²SCAN+rVV10 without spin–orbit coupling or phonons, as the bare bands' conductivity masses, averaged over each edge's carriers at 300 K", "program": "The DFT code and BoltzTraP2 26.3.1", "known_error": "In our tests against HSE06 with spin–orbit coupling, r²SCAN's mean masses were 8% off for the electrons of 12 semiconductors and 13% off for the holes of nine, which were mostly too light."}, "notes": ["A carrier's mass is the harmonic mean over directions.", "The distance to the next band is the least at one k-point, among the states within 0.1 eV of the edge.", "The remaining notes are on the crystal's structure and ground state.", "The gap in r²SCAN+rVV10 is typically 20 to 30% too narrow, by our tests."], "values": {"electron_mass_mₑ": 0.84, "electron_masses_by_direction_mₑ": {"along b": 0.51, "at 4° from [10−1]": 0.73, "at 13° from [101]": 4.5}, "electron_density_of_states_mass_mₑ": 1.3, "effective_density_of_conduction_states_at_300_K_per_cm3": 3.9e+19, "conduction_bottom_at": "Γ", "distance_to_the_next_conduction_band_eV": 0.18, "hole_mass_mₑ": 0.76, "hole_masses_by_direction_mₑ": {"along b": 0.28, "at 5° from the normal to the bc plane": 5.1, "at 5° from c": 6.2}, "hole_density_of_states_mass_mₑ": 1.8, "effective_density_of_valence_states_at_300_K_per_cm3": 6.2e+19, "valence_top_at": "Γ", "distance_to_the_next_valence_band_eV": 0.1}, "structure": {"cell": {"a": 6.7, "b": 6.789, "c": 8.904, "beta": 109.34}, "sites": [["Ba", "2e", 0.208, 0.25, 0.0417], ["Ba", "2e", 0.2944, 0.25, 0.5795], ["Ge", "2e", 0.7954, 0.25, 0.2143], ["S", "2e", 0.5838, 0.25, 0.3594], ["S", "2e", 0.6386, 0.25, 0.951], ["S", "4f", -0.008, 0.0061, 0.7241]], "relaxed_in": "r²SCAN+rVV10", "starting_structure": "a calculated one from the Open Quantum Materials Database"}, "ground_state": {"method": "r²SCAN+rVV10", "program": "dft", "energy_above_hull_meV_per_atom": 0, "magnetic_order": "none"}, "run_times": {"this_property": ["r²SCAN+rVV10 single point with band energies, 6 runs (14 atoms, 24 k-points): from 10 s (bands at 48 k-points) to 21 s (bands at 320 k-points) on 16 vCPUs (AMD EPYC), summing to 1.7 min.", "BoltzTraP2, band interpolation and Boltzmann transport (14 atoms, 6 bands, 724 irreducible k-points): 37 s on 4 vCPUs (AMD EPYC).", "Together these used 30 vCPU-minutes."]}}